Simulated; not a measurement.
{"formula": "AuNb2Se6", "space_group": "C2/m", "property": "Mössbauer parameters", "of": {"nucleus": "197Au"}, "method": {"name": "r²SCAN+rVV10", "program": "dft", "known_error": "Those of linear gold(I) were 11 to 38% too small, and those of square-planar gold(III) up to 1.9 mm/s off, most of all where the measured one is near zero."}, "notes": ["Spin–orbit coupling is left out, which can move the gradients at and beside Au. In our tests it moved some heavy elements' by next to nothing, and Bi's in Bi₂Se₃ by over half."], "values": {"sites": {"Au": {"isomer_shift_mm_per_s": null, "quadrupole_splitting_mm_per_s": 1.55, "Vzz_1e21_V_per_m2": 14.5, "asymmetry": 0.22, "Vzz_axis": "along b"}}}, "structure": {"cell": {"a": 12.597, "b": 3.423, "c": 10.543, "beta": 116.24}, "sites": [["Au", "2a", 0, 0, 0], ["Nb", "4i", 0.3176, 0, 0.7083], ["Se", "4i", 0.01, 0, 0.2435], ["Se", "4i", 0.223, 0, 0.131], ["Se", "4i", 0.3413, 0, 0.46]], "relaxed_in": "r²SCAN+rVV10", "starting_structure": "a calculated one from the Alexandria database"}, "ground_state": {"method": "r²SCAN+rVV10", "program": "dft", "energy_above_hull_meV_per_atom": 20, "magnetic_order": "none"}, "notes_on_the_results": {"notes": ["The parameters are for atoms at rest. Velocities are for the γ ray of 77.3 keV. The splitting has the sign of eQVzz, for the ground level's tabulated quadrupole moment Q of +547 mb (Stone, IAEA, INDC(NDS)-0833, 2021).", "At Au the isomer shift comes out as +1.35 mm/s.", "By Löwdin's projections in the DFT code, Au's d orbitals hold 9.49 electrons, and dxy + dx²−y² − (dxz + dyz)/2 − dz² is −0.29, with z along the axis of Vzz. These counts move charge from anions to cations, so they compare only between sites with like neighbours, and to about 0.03 electron. A positive imbalance makes Vzz more positive, but uneven p orbitals, which aren't counted, often outweigh it.", "The isomer shift is against a source in Pt, from the density at the nucleus by a straight line that is fitted to the measured shifts of 12 sites. It misses those by nearly a fifth of their range, so the shift isn't given as a value."]}, "run_times": {"this_property": ["r²SCAN+rVV10 single point with electric field gradients (9 atoms, 2,100 k-points): 82 s on 16 vCPUs (Intel Xeon).", "r²SCAN+rVV10 single point with electric field gradients on a coarser k-mesh as a check (9 atoms, 1,080 k-points): 99 s on 4 vCPUs (Intel Xeon).", "r²SCAN+rVV10 single point (9 atoms, 432 k-points): 19 s on 16 vCPUs (AMD EPYC).", "Together these used 34 vCPU-minutes."]}}